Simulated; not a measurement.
{"material": "amorphous Hf₃₈Si₃₂Y₃₀ oxynitride with 24% N", "family": "amorphous high-κ oxides", "design": {"base": "Y", "second": "Hf", "second_percent": 38, "third": "Si", "third_percent": 32, "fourth": null, "fourth_percent": 0, "nitrogen": 24}, "nominal_atomic_percent": {"Hf": 14.33, "N": 14.95, "O": 47.34, "Si": 12.07, "Y": 11.31}, "method": "One cell of this glass, which learned potentials quenched from the melt and DFT then relaxed. One cell's values scatter about the glass's. Springs kept the hot anions from pairing. So fast a quench leaves more disorder than a real glass has, and the composition may really crystallise or unmix. VASP then calculated the cells in r²SCAN+rVV10 at one k-point, without spin. A cell counts as relaxed if no force is over 0.15 eV/Å. A learned potential proposes how the ions follow a strain or a field, and directions in which it slides are pinned. That can leave one cell's modulus a fifth too high. The moduli are Voigt's averages, an upper bound. Neighbours are counted within 1.32 times the cation's usual distance to its three nearest anions, and their means are over the cations. The mean bond length averages each kind of bond's median. The formation energy is from the elements' crystals and molecules, whose runs had their own cutoff and k-meshes, with no correction. The electrons' responses are plain r²SCAN's. The spectrum is of independent electrons on a finer mesh, with the empty bands raised by HSE06's shift. Tauc's line is fitted where α is 30,000 to 200,000 per cm, and no gap is given where it ends well below the cells' lowest transitions. The index is at 633 nm, from ε∞ in a finite field, with that spectrum's dispersion.", "check_against_measurements": {"summary": "Against measurements on dense films and bulk glasses of oxides and oxynitrides, this method's mean error, and its root-mean-square error in a change, were: density 1% low and 5% (45 cases); Young's modulus 18% low and 21% (29 cases); index 1% high and 3% (34 cases); dielectric constant κ 3% low and 37% (76 cases); Tauc gap 13% low and 23% (31 cases, and 1 with no value). Over amorphous materials of all sorts, they were 1% high and 2% for 50 bond lengths, and 1% high and 13% for 53 coordination numbers. No formation energy or thermal conductivity was compared.", "properties": {"density": {"bar": "met", "least_change_taken_as_resolved": "12%"}, "Young's modulus": {"bar": "missed, with an error in a change of 21% (23% among films), against a bar of 11% and 64% for predicting no change", "least_change_taken_as_resolved": "26%"}, "refractive index": {"bar": "missed, with an error in a change of 4.1% among films, against a bar of 3.5% and 19% for predicting no change", "least_change_taken_as_resolved": "7%"}, "dielectric constant κ": {"bar": "missed, with an error in a change of 37% (45% among films), against a bar of 15% and 90% for predicting no change", "least_change_taken_as_resolved": "57%"}, "Tauc gap": {"bar": "missed, with an error in a change of 23%, against a bar of 9% and 39% for predicting no change", "least_change_taken_as_resolved": "26%"}, "mean bond length": {"bar": "missed, with an error in a change of 2.7% among films, against a bar of 2% and 22% for predicting no change", "least_change_taken_as_resolved": "4%"}, "mean coordination number": {"bar": "missed, with an error in a change of 13% (15% among films), against a bar of 10% and 69% for predicting no change", "least_change_taken_as_resolved": "17%"}}}, "atoms_in_the_cell": {"Hf": 14, "N": 15, "O": 46, "Si": 12, "Y": 11}, "density_g_per_cm3": 6.294, "youngs_modulus_gpa": 128.247, "mean_coordination": 5.432, "mean_bond_length_angstrom": 2.07, "formation_energy_ev_per_atom": -3.016, "bulk_modulus_gpa": 98.449, "shear_modulus_gpa": 49.984, "failures": [], "structure_from_the_learned_potential": {"cubic_cell_side_angstrom": 10.83, "positions_angstrom": {"Hf": [[5.158, 8.81, 6.025], [9.009, 8.765, 3.824], [8.003, 6.282, 5.457], [4.066, 6.218, 4.314], [5.24, 5.467, 7.213], [2.344, 7.193, 8.01], [7.713, 10.772, 6.258], [3.591, 1.436, 2.61], [9.201, 0.577, 9.497], [1.869, 6.899, 1.377], [1.018, 10.552, 1.24], [0.679, 6.125, 4.315], [5.479, 4.009, 1.922], [2.29, 4.049, 6.231]], "N": [[10.567, 10.52, 10.567], [0.997, 3.879, 4.582], [8.117, 6.887, 3.489], [3.927, 8.376, 4.338], [4.513, 1.19, 4.491], [4.115, 4.706, 5.694], [7.335, 1.832, 5.426], [0.734, 0.675, 5.124], [2.675, 2.04, 6.891], [9.534, 2.305, 3.676], [5.045, 10.288, 2.462], [3.598, 8.169, 1.487], [9.614, 3.038, 6.38], [6.514, 9.842, 4.817], [2.361, 6.136, 3.192]], "O": [[9.081, 10.633, 4.754], [6.54, 6.498, 8.386], [7.224, 4.469, 6.413], [10.673, 2.166, 9.276], [4.843, 4.797, 0.079], [7.784, 10.259, 10.283], [8.516, 8.239, 5.848], [9.51, 4.956, 4.497], [7.399, 7.14, 0.215], [5.133, 1.505, 7.253], [9.602, 6.035, 6.941], [3.718, 10.351, 6.418], [5.108, 2.036, 1.427], [2.488, 10.215, 2.959], [8.979, 8.219, 9.104], [5.775, 3.819, 8.52], [6.435, 9.697, 7.442], [0.816, 4.172, 7.661], [1.427, 8.787, 7.219], [0.076, 5.878, 2.245], [8.472, 2.308, 10.449], [3.455, 5.314, 8.613], [7.241, 4.501, 1.04], [7.116, 3.595, 3.331], [4.199, 7.404, 7.231], [8.065, 9.203, 2.071], [9.467, 10.781, 7.544], [5.316, 5.838, 2.844], [2.867, 7.973, 9.825], [0.492, 6.537, 8.689], [6.009, 6.784, 5.617], [7.593, 2.082, 7.913], [7.052, 0.981, 2.985], [1.719, 1.628, 1.784], [5.585, 1.389, 9.688], [3.544, 3.471, 2.704], [9.475, 4.562, 9.245], [2.255, 5.224, 0.279], [5.195, 9.37, 10.485], [10.378, 3.731, 0.796], [0.641, 8.462, 1.24], [10.454, 10.568, 2.741], [2.845, 10.464, 10.793], [3.04, 3.015, 9.976], [0.081, 8.113, 4.462], [1.806, 6.223, 6.071]], "Si": [[7.946, 2.99, 6.504], [10.506, 5.249, 8.069], [3.651, 9.0, 10.813], [10.306, 0.713, 4.054], [3.945, 1.16, 6.125], [7.761, 2.202, 3.83], [5.808, 0.168, 3.842], [10.195, 3.466, 4.858], [3.421, 4.574, 10.111], [6.027, 2.232, 8.4], [9.831, 3.196, 10.224], [3.784, 9.186, 2.842]], "Y": [[6.36, 0.35, 0.777], [1.446, 3.823, 2.083], [9.38, 8.655, 0.331], [8.882, 4.911, 2.335], [7.165, 5.127, 9.883], [6.798, 8.47, 9.215], [1.818, 9.589, 5.146], [10.108, 8.28, 7.398], [3.411, 1.193, 9.139], [0.356, 1.644, 7.112], [6.467, 7.653, 2.055]]}}, "structure_relaxed_by_dft": {"cubic_cell_side_angstrom": 10.789, "positions_angstrom": {"Hf": [[5.157, 8.762, 6.017], [8.832, 8.815, 3.833], [7.951, 6.28, 5.46], [4.071, 6.19, 4.261], [5.215, 5.423, 7.19], [2.339, 7.182, 7.986], [7.691, 10.763, 6.282], [3.58, 1.423, 2.573], [9.197, 0.561, 9.447], [1.843, 6.865, 1.367], [1.013, 10.514, 1.241], [0.633, 6.15, 4.321], [5.463, 3.977, 1.884], [2.288, 4.051, 6.208]], "N": [[10.568, 10.446, 10.488], [0.975, 3.905, 4.572], [8.004, 6.925, 3.489], [3.914, 8.346, 4.345], [4.506, 1.172, 4.463], [4.109, 4.688, 5.649], [7.292, 1.842, 5.392], [0.762, 0.7, 5.073], [2.67, 2.037, 6.856], [9.493, 2.314, 3.649], [5.047, 10.228, 2.455], [3.588, 8.112, 1.53], [9.572, 3.053, 6.345], [6.555, 9.787, 4.775], [2.324, 6.134, 3.203]], "O": [[9.066, 10.646, 4.793], [6.563, 6.453, 8.308], [7.189, 4.464, 6.407], [10.651, 2.16, 9.249], [4.831, 4.798, 0.054], [7.795, 10.184, 10.213], [8.416, 8.229, 5.884], [9.438, 4.975, 4.452], [7.44, 7.026, 0.259], [5.129, 1.488, 7.209], [9.584, 6.005, 6.897], [3.715, 10.303, 6.4], [5.102, 2.012, 1.396], [2.476, 10.186, 2.95], [8.966, 8.132, 9.065], [5.751, 3.769, 8.488], [6.393, 9.674, 7.431], [0.817, 4.138, 7.641], [1.444, 8.798, 7.225], [0.052, 5.925, 2.231], [8.438, 2.262, 10.413], [3.432, 5.272, 8.556], [7.233, 4.34, 0.982], [7.063, 3.625, 3.328], [4.205, 7.397, 7.248], [7.971, 9.224, 2.027], [9.447, 10.708, 7.504], [5.301, 5.827, 2.768], [2.871, 7.917, 9.821], [0.507, 6.504, 8.675], [5.947, 6.755, 5.584], [7.581, 2.025, 7.873], [7.038, 0.994, 2.961], [1.71, 1.629, 1.755], [5.571, 1.312, 9.644], [3.534, 3.449, 2.695], [9.429, 4.533, 9.203], [2.239, 5.189, 0.276], [5.251, 9.213, 10.538], [10.321, 3.744, 0.802], [0.65, 8.45, 1.248], [10.372, 10.54, 2.716], [2.904, 10.411, 0.002], [3.041, 2.986, 9.938], [10.784, 8.119, 4.526], [1.782, 6.23, 6.068]], "Si": [[7.91, 2.985, 6.473], [10.469, 5.227, 8.043], [3.673, 8.925, 0.026], [10.265, 0.734, 4.03], [3.938, 1.152, 6.088], [7.728, 2.229, 3.803], [5.807, 0.161, 3.824], [10.132, 3.488, 4.818], [3.403, 4.551, 10.063], [6.015, 2.182, 8.374], [9.788, 3.176, 10.198], [3.77, 9.155, 2.857]], "Y": [[6.408, 0.333, 0.788], [1.41, 3.81, 2.101], [9.361, 8.586, 0.331], [8.777, 5.033, 2.288], [7.151, 5.066, 9.827], [6.807, 8.41, 9.157], [1.802, 9.552, 5.134], [10.084, 8.261, 7.345], [3.388, 1.156, 9.114], [0.373, 1.657, 7.071], [6.344, 7.698, 1.98]]}}, "run_times": ["melt and quench on the learned potential PET-MAD-S 1.6 (with VASP's single points, to correct its pressure), 6 runs (98 to 101 atoms): 4,198 to 5,145 s each on 4 vCPUs (Intel Xeon).", "r²SCAN+rVV10 relaxation in VASP, 6 runs (98 to 101 atoms): 398 to 972 s each on 16 vCPUs (AMD EPYC, Intel Xeon).", "r²SCAN response to a field in VASP, 4 runs (98 to 101 atoms): 1,410 to 1,757 s each on 16 vCPUs (AMD EPYC).", "r²SCAN+rVV10 force constants in VASP, 4 runs (98 to 101 atoms): 646 to 1,360 s each on 16 vCPUs (AMD EPYC).", "r²SCAN+rVV10 elastic constants in VASP, 6 runs (98 to 101 atoms): 787 to 1,191 s each on 16 vCPUs (AMD EPYC, Intel Xeon).", "HSE06 levels in VASP, 4 runs (98 to 101 atoms): 176 to 293 s each on 16 vCPUs (AMD EPYC, Intel Xeon).", "r²SCAN optical spectrum in VASP, 4 runs (98 to 101 atoms): 579 to 806 s each on 16 vCPUs (AMD EPYC)."]}